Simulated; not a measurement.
{"formula": "GeI3Cl", "space_group": "Pmn2_1", "property": "Bader charges", "method": {"name": "r²SCAN+rVV10, with Bader's analysis of the density", "program": "our DFT code", "known_error": "In our tests on over 100 crystals, our DFT code's and VASP's mean charges of an element differed by 0.01 e in the median, and by about 0.3 e at most, in perchlorates, where our DFT code's match a calculation with all the electrons."}, "notes": ["A Bader charge is not an oxidation state: in a salt it's usually smaller, and in an alloy it also counts how the atoms share the space.", "Our own script averages the atoms' charges, and gives any maximum of the density on a bond between two like atoms of a non-metal or metalloid to those atoms.", "The values leave out spin–orbit coupling.", "The remaining notes are on the crystal's structure and ground state.", "In a crystal of molecules, the gap in r²SCAN+rVV10 was typically 35 to 45% narrower than by G₀W₀ in our tests."], "structure": {"cell": {"a": 9.742, "b": 6.896, "c": 6.298}, "sites": [["Ge", "2a", 0, 0.1248, 0], ["I", "2a", 0, 0.77, 0.0895], ["I", "4b", 0.2135, 0.2763, 0.1481], ["Cl", "2a", 0, 0.1678, 0.6622]], "relaxed_in": "r²SCAN+rVV10", "starting_structure": "a calculated one from the Open Quantum Materials Database"}, "values": {"mean_charges_e": {"Ge": 1.19, "I": -0.22, "Cl": -0.52}, "mean_basin_volumes_Å3": {"Ge": 15.1, "I": 51.2, "Cl": 36.5}}, "ground_state": {"method": "r²SCAN+rVV10", "program": "our DFT code", "energy_above_hull_meV_per_atom": 30, "magnetic_order": "none"}, "notes_on_the_results": {"notes": ["The basins leave out 3% of the cell, where the density is under 0.001 electrons per bohr³.", "The remaining notes are on the crystal's structure and ground state.", "The crystal's relaxation began in space group P2_1 with 10 atoms in the primitive cell, and ended within 0.03 Å of the higher symmetry of space group Pmn2_1."]}, "run_times": {"this_property": ["Our DFT code, r²SCAN+rVV10 single point with Bader charges (10 atoms, 96 k-points): 18 s on 16 vCPUs (Intel Xeon)."]}}